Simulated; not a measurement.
{"formula": "LaP2", "space_group": "P2_1/c", "property": "electric field gradients and quadrupole couplings", "method": {"name": "r²SCAN", "program": "dft", "known_error": "In our tests on 74 crystals, 83 quadrupole couplings of various elements lay typically 10% from the measured ones, and within 25% four times in five, though small ones can be far off."}, "notes": ["The gradients are for atoms at rest. Vzz is the tensor's principal value of largest size. A coupling is the size of eQVzz/h, for the isotope's tabulated quadrupole moment Q (Stone, IAEA, INDC(NDS)-0833, 2021). A site's number counts its element's sites in the structure's order."], "caution": "Some of these results are doubtful; see the notes after them.", "structure": {"cell": {"a": 4.158, "b": 6.688, "c": 10.311, "beta": 105.61}, "sites": [["La", "4e", 0.0815, 0.1833, 0.3596], ["P", "4e", 0.312, 0.6206, 0.4542], ["P", "4e", 0.4689, 0.1661, 0.6623]], "relaxed_in": "r²SCAN", "starting_structure": "a calculated one from the Alexandria database"}, "values": {"sites": {"La": {"Vzz_1e21_V_per_m2": -6.96, "asymmetry": 1.0, "isotope": "139La", "quadrupole_coupling_size_MHz": 34.7, "highest_NQR_line_MHz": 6.63}, "P1": {"Vzz_1e21_V_per_m2": -9.6, "asymmetry": 0.79}, "P2": {"Vzz_1e21_V_per_m2": 10.1, "asymmetry": 0.09}}}, "ground_state": {"method": "r²SCAN", "program": "dft", "energy_above_hull_meV_per_atom": 11, "magnetic_order": "none"}, "notes_on_the_results": {"notes": ["Where the asymmetry is near 1, Vzz's sign and axis say little.", "The remaining notes are on the crystal's structure and ground state.", "The crystal lies 11 meV per atom above another structure of this formula, a measured one (COD 1540873) in space group Cc.", "In r²SCAN, a gap as narrow as this crystal's is often half the real one, or less."]}, "run_times": {"this_property": ["r²SCAN single point with electric field gradients (12 atoms, 144 k-points): 11 s on 4 vCPUs (AMD EPYC)."]}}